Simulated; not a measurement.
{"formula": "CrOF", "space_group": "Cmcm", "property": "relaxed structure and formation energy", "method": {"name": "r²SCAN+U+rVV10 (U = 1 eV on Cr)", "program": "dft", "known_error": "On oxides and halides with a U in our tests, it missed measured formation enthalpies by 0.03 eV per atom and volumes by 2% on average; but in 131 F-rich crystals, r²SCAN+rVV10, mostly without a U, made every volume smaller than the measured one, by 6% on average. Its competing phases and elements may have used any of our builds. Put on one zero, their energies agreed within 0.13 meV per atom in nine of ten, but about one magnetic run in fifty ended in another state."}, "notes": ["A learned potential took the relaxation's first steps, and DFT finished it. No distortion of lower symmetry was looked for, except any that an order of spins or orbitals brings, so the crystal may be unstable against one.", "The hull is built from a list of measured and predicted phases of these elements, in the same method. Most of those were relaxed by a learned potential and then loosely by DFT, which in a few left the potential's cell as it was.", "The energies of the metals with a U, and of O₂, F₂ and Cl₂, each have a shift that is fitted to measured formation enthalpies.", "In our tests on fluorides of Cr and Co, the method favoured the metal's higher valence by about 0.2 eV per metal atom, which bears on the energy above the hull.", "The formation energy is relative to Cr's fitted energy, O₂'s fitted energy and F₂'s fitted energy.", "In our tests on oxides, the gap in r²SCAN with a U missed measured ones by 0.5 eV on average, and was about as often too wide as too narrow.", "r²SCAN+U+rVV10 can choose the wrong magnetic order, or give one to a crystal that really has none."], "caution": "Some of these results are doubtful; see the notes after them.", "values": {"formation_energy_eV_per_atom": -2.607, "energy_above_hull_meV_per_atom": 72, "band_gap_eV": 2.45, "gap_is_direct": true, "least_direct_gap_eV": 2.45, "density_g_per_cm3": 3.83, "volume_Å3_per_atom": 12.57, "magnetic_order": "ferromagnetic", "kind_of_order_is_decided_in_this_method": false, "net_moment_μB_per_formula_unit": 3.0, "dimensions_of_bonding": 2, "is_polar": false, "nearest_neighbours_Å": {"Cr–F": 1.93, "Cr–O": 1.98}, "neighbours": {"Cr": "2 F at 1.93 Å and 4 O (2 at 1.98 and 2 at 1.99 Å) [CrF₂O₄ octahedron, angles 81 to 101°]", "O": "4 Cr (2 at 1.98 and 2 at 1.99 Å)", "F": "2 Cr at 1.93 Å (101° apart)"}, "shortest_distances_of_other_pairs_Å": {"Cr–Cr": 2.99}, "lowest_mixture_of_other_formulas": [{"formula": "Cr2O3", "space_group": "R-3c", "share_of_atoms": 0.556, "formation_energy_eV_per_atom": -2.386, "structure_is_from": "the Materials Project"}, {"formula": "CrF3", "space_group": "R-3c", "share_of_atoms": 0.444, "formation_energy_eV_per_atom": -3.045, "structure_is_from": "the Materials Project"}], "energy_above_that_mixture_meV_per_atom": 72}, "structure": {"cell": {"a": 3.878, "b": 13.027, "c": 2.985}, "sites": [["Cr", "4c", 0, 0.1842, 0.25], ["O", "4c", 0, 0.7143, 0.25], ["F", "4c", 0, 0.9103, 0.25]], "relaxed_in": "r²SCAN+U+rVV10 (U = 1 eV on Cr)", "before_relaxation": {"source": "a calculated one from the Alexandria database", "space_group": "Cmcm", "cell": {"a": 3.951, "b": 13.824, "c": 3.05}, "sites": [["Cr", "4c", 0, 0.1865, 0.25], ["O", "4c", 0, 0.7166, 0.25], ["F", "4c", 0, 0.9044, 0.25]]}}, "notes_on_the_results": {"notes": ["In a separate calculation of its elastic constants at 0 K, a strain lowered the structure's energy, so it came out mechanically unstable. These values are for it undistorted.", "Through its 4 O and 2 F, Cr shares edges with 6 Cr, and corners with 2 Cr (Cr–O–Cr 157°).", "The strongest bonds, judged by their lengths, form layers, and the shortest contact between those is F–F at 2.77 Å.", "Another structure of this formula, one from the Materials Project in space group Pmmn, lies 29 meV per atom below the crystal. That structure has a formation energy of −2.636 eV per atom and 10.7 Å³ per atom, and is listed with 6 atoms in its primitive cell. On its own mesh of k-points, that structure's gap is 2.4 eV in r²SCAN+U+rVV10 (a full calculation may find another magnetic order, and a gap that differs by about 1 eV).", "The magnetic order is undecided, since the lowest states are too close to rank with confidence.", "Occupations of the d shells' natural orbitals, out of 1 for each spin, with U = 1 eV on Cr: Cr, majority 0.98 × 2, 0.97, 0.31, 0.28 and minority 0.22, 0.21, 0.09, 0.08 × 2.", "The band gap is direct, at the zone-boundary point k = (0, 1, 0). Both edges of the gap belong to the majority spin. The valence bands are as high at Γ, to within 0.01 eV. Here k is in the reciprocal axes of the conventional cell."]}, "run_times": {"relaxation_and_ground_state": ["The learned potential PET-OMat, first guess at the structure, which DFT may not use (6 atoms): 9 s on 4 vCPUs (Intel Xeon).", "r²SCAN+U+rVV10 single point, 13 runs: from 6 s (6 atoms, 120 k-points, light settings) to 12 s (12 atoms, 60 k-points, spin-polarised, light settings) on 4 vCPUs (AMD EPYC), summing to 1.9 min.", "r²SCAN+U+rVV10 single point, 2 runs (spin-polarised, light settings): 7 s (12 atoms, 72 k-points) and 7 s (24 atoms, 40 k-points) on 16 vCPUs (AMD EPYC).", "r²SCAN+U+rVV10 relaxation (6 atoms, 120 k-points, spin-polarised, 9 steps): 21 s on 4 vCPUs (AMD EPYC).", "r²SCAN+U+rVV10 relaxation, 2 runs (spin-polarised, 2 steps): 10 s (6 atoms, 576 k-points) and 11 s (12 atoms, 288 k-points) on 16 vCPUs (AMD EPYC).", "r²SCAN+U+rVV10 single point with band energies (6 atoms, 576 k-points, bands at 148 k-points, spin-polarised): 13 s on 16 vCPUs (AMD EPYC).", "r²SCAN+U+rVV10 single point with band energies (6 atoms, 576 k-points, bands at 8 k-points, spin-polarised): 14 s on 4 vCPUs (AMD EPYC).", "Together these used 24 vCPU-minutes."]}}